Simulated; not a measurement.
{"formula": "Co6Ga5Ge", "space_group": "Cmmm", "property": "relaxed structure and formation energy", "method": {"name": "r²SCAN", "program": "dft", "known_error": "On magnetic metals in our tests, it missed measured formation enthalpies by 0.08 eV per atom and volumes by 2% on average. Its competing phases and elements may have used one too. Put on one zero, their energies agreed within 0.13 meV per atom in nine of ten, but about one magnetic run in fifty ended in another state."}, "notes": ["A learned potential took the relaxation's first steps, and DFT finished it. No distortion of lower symmetry was looked for, except any that an order of spins or orbitals brings, so the crystal may be unstable against one.", "The hull is built from a list of measured and predicted phases of these elements, in the same method. Most of those were relaxed by a learned potential and then loosely by DFT, which in a few left the potential's cell as it was.", "In our tests the cohesive energies of 22 transition metals missed by 0.4 eV per atom on average, and a compound carries its elements' errors in proportion.", "The states at the Fermi level are averaged over about 0.1 eV.", "A label such as Co1 counts that element's sites, in the structure's order.", "The formation energy is relative to ferromagnetic fcc Co (lower in r²SCAN than its usual form), α-Ga and diamond Ge.", "Our list of phases has no other structure of this formula, so none was compared.", "r²SCAN puts the magnetic metals Cr, Fe and Co too low in energy beside many of their compounds, so one that has been made can seem unstable, most of all where that element is among its competing phases. In our tests, the formation energies of CoSb, Co₂P, Zr₂Co, HfCo₂, FeGe, FeSi and Cr₃Si lay about 0.1 to 0.2 eV per atom above measured ones, but those of Pt's alloys with Cr or Fe (CrPt₃, FePt, FePt₃ and Fe₃Pt) lay about as far below.", "r²SCAN can give a metal moments that are too large, or that the real one lacks, and can choose the wrong order."], "caution": "Some of these results are doubtful; see the notes after them.", "values": {"formation_energy_eV_per_atom": -0.151, "energy_above_hull_meV_per_atom": 24, "cohesive_energy_eV_per_atom": 4.02, "band_gap_eV": 0.0, "states_at_fermi_level_per_eV_per_atom": 0.26, "unenhanced_sommerfeld_coefficient_mJ_per_K2_per_mol_of_atoms": 0.62, "density_g_per_cm3": 9.17, "volume_Å3_per_atom": 11.69, "magnetic_order": "antiferromagnetic", "kind_of_order_is_decided_in_this_method": true, "net_moment_μB_per_formula_unit": 0.0, "dimensions_of_bonding": 3, "is_polar": false, "nearest_neighbours_Å": {"Co–Ge": 2.44, "Co–Ga": 2.45}, "neighbours": {"Co1": "2 Ge at 2.45 Å, 6 Ga (2 at 2.49 and 4 at 2.50 Å) and 5 Co (1 at 2.81 and 4 at 2.82 Å)", "Co2": "1 Ge at 2.44 Å, 7 Ga at 2.45 to 2.51 Å and 6 Co at 2.82 to 2.91 Å", "Ga1": "8 Co (4 at 2.45 and 4 at 2.50 Å), 4 Ga at 2.84 Å and 2 Ge at 2.89 Å", "Ga2": "8 Co (4 at 2.48, 2 at 2.50 and 2 at 2.51 Å) and 6 Ga (4 at 2.84 and 2 at 2.89 Å)", "Ga3": "8 Co (6 at 2.47 and 2 at 2.49 Å), 4 Ga (2 at 2.78 and 2 at 2.89 Å) and 2 Ge at 2.87 Å", "Ge": "8 Co (4 at 2.44 and 4 at 2.45 Å) and 6 Ga (4 at 2.87 and 2 at 2.89 Å)"}, "lowest_mixture_of_other_formulas": [{"formula": "CoGa", "space_group": "Pm-3m", "share_of_atoms": 0.833, "formation_energy_eV_per_atom": -0.189, "structure_is_from": "the Materials Project"}, {"formula": "CoGe", "space_group": "Pnma", "share_of_atoms": 0.167, "formation_energy_eV_per_atom": -0.104, "structure_is_by_analogy": true}], "energy_above_that_mixture_meV_per_atom": 24}, "structure": {"cell": {"a": 4.02, "b": 12.071, "c": 5.783}, "sites": [["Co", "4k", 0, 0, 0.2574], ["Co", "8n", 0, 0.3363, 0.2515], ["Ga", "2b", 0.5, 0, 0], ["Ga", "4i", 0, 0.1667, 0], ["Ga", "4j", 0, 0.1702, 0.5], ["Ge", "2c", 0.5, 0, 0.5]], "relaxed_in": "r²SCAN", "before_relaxation": {"source": "a calculated one from the Alexandria database", "space_group": "Cmmm", "cell": {"a": 4.085, "b": 12.267, "c": 5.755}, "sites": [["Co", "4k", 0, 0, 0.2579], ["Co", "8n", 0, 0.3366, 0.2513], ["Ga", "2b", 0.5, 0, 0], ["Ga", "4i", 0, 0.1668, 0], ["Ga", "4j", 0, 0.1704, 0.5], ["Ge", "2c", 0.5, 0, 0.5]]}}, "notes_on_the_results": {"notes": ["The relaxed crystal is itself among the listed phases, one from Alexandria.", "In its magnetic order, a distortion strains the crystal by up to 1.7%, which is averaged out in the structure that is given."]}, "run_times": {"relaxation_and_ground_state": ["The learned potential PET-OMat, first guess at the structure, which DFT may not use (12 atoms): 17 s on 4 vCPUs (AMD EPYC).", "r²SCAN single point, 19 runs: from 8 s (12 atoms, 320 k-points, light settings) to 2.1 min (12 atoms, 576 k-points, spin-polarised) on 4 vCPUs, summing to 17 min.", "r²SCAN single point, 6 runs (spin-polarised): from 16 s (24 atoms, 210 k-points, light settings) to 45 s (12 atoms, 576 k-points) on 16 vCPUs, summing to 2.7 min.", "r²SCAN single point (24 atoms, 210 k-points, spin-polarised, light settings): 4 s on one H100 GPU.", "r²SCAN relaxation, 4 runs (12 atoms, 270 k-points, spin-polarised): from 59 s (6 steps) to 3.6 min (4 steps) on 4 vCPUs, summing to 9.1 min.", "r²SCAN relaxation, 4 runs (spin-polarised): from 18 s (12 atoms, 576 k-points, 4 steps) to 77 s (24 atoms, 288 k-points, 4 steps) on 16 vCPUs, summing to 2.9 min.", "r²SCAN single point, 16 runs (spin-polarised, light settings): from 96 s to 9.4 min (both of those: 12 atoms, 320 k-points) on 4 vCPUs, summing to 74 min.", "r²SCAN single point (24 atoms, 192 k-points, spin-polarised, light settings): 70 s on 16 vCPUs (AMD EPYC).", "r²SCAN single point (24 atoms, 160 k-points, spin-polarised, light settings): 35 s on one H100 GPU.", "r²SCAN single point with band energies (24 atoms, 288 k-points, bands at 256 k-points, spin-polarised): 6 s on one H100 GPU.", "Together these used 8.5 vCPU-hours and 45 s of an H100."]}}